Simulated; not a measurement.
{"formula": "LiBa2ReN4", "space_group": "P2_1/m", "property": "point defect", "of": {"defect": "La on Ba's site", "site": ["Ba", "2e", 0.7647, 0.25, 0.946]}, "method": {"name": "HSE06 supercell at one k-point, with the atoms held where r²SCAN left them after a search in PBEsol, and corrected for its size", "program": "VASP 6.6.1, with our DFT code for the band gap and the permittivities, and pydefect 0.10.1 for the correction"}, "notes": ["Charges from +1 to −1 were calculated, in a supercell of 64 atoms whose images lie 10.1 Å apart. There, at one mean-value k-point, away from Γ, VASP relaxed eleven defect structures with PBEsol, and then, with r²SCAN, the best at each charge that the defect held. A relaxation stops, often at its first step in the second functional, once it is predicted to gain under 4 meV more in the first or 8 meV in the second, and that gain is counted. One that runs out of steps may have up to 50 meV left. The size correction (after Kumagai and Oba) uses a static permittivity of 12.5 to 14.1 by axis. Of two sites it is on the one that is lowest at a charge of +1, by 0.51 eV in PBEsol. Its other charges were started only there, and on another site its levels may differ.", "Only the nearest neighbours are listed, so longer bonds may be left out.", "The remaining notes are on the crystal's structure and ground state.", "The gap in r²SCAN is typically 20 to 30% too narrow, by our tests."], "caution": "Some of these results are doubtful; see the notes after them.", "structure": {"cell": {"a": 6.54, "b": 6.002, "c": 7.485, "beta": 109.71}, "sites": [["Li", "2e", 0.15, 0.25, 0.3644], ["Ba", "2e", 0.6912, 0.25, 0.4217], ["Ba", "2e", 0.7647, 0.25, 0.946], ["Re", "2e", 0.2073, 0.25, 0.7861], ["N", "2e", 0.3727, 0.25, 0.0337], ["N", "2e", 0.3793, 0.25, 0.6343], ["N", "4f", 0.032, 0.0077, 0.7347]], "relaxed_in": "r²SCAN", "starting_structure": "a calculated one from the Materials Project"}, "values": {"host_band_gap_eV": 2.82, "stable_charges": [1, 0], "transition_levels": [{"charges": "+1/0", "above_valence_band_eV": null, "below_conduction_band_eV": null}]}, "ground_state": {"method": "r²SCAN", "program": "our DFT code", "energy_above_hull_meV_per_atom": 0, "magnetic_order": "none"}, "notes_on_the_results": {"notes": ["VASP then ran HSE06 on two of the defect's structures and on the perfect cell, with the atoms held. Those are the states that were stable in r²SCAN or might become so, with any other spin that lay lowest in PBEsol but that neither of the two could hold, and the hybrid hasn't tested any other charge. The valence-band top is the perfect cell's highest level, moved by r²SCAN's step from its k-point to the true top, and the gap of 2.8 eV is HSE06's by our DFT code. These values leave out spin–orbit coupling, which hardly changes the ground state's gap.", "A carrier is widely spread in the hybrid. In so small a cell its exchange with itself and the size correction then make its level too deep, so that isn't settled.", "As the Fermi level rises through the gap, the defect's charge goes from +1 to 0. (+1/0) isn't settled, and came out 2.57 eV above the valence-band top and 0.25 eV below the conduction-band bottom. No negative state was found to be stable in the gap.", "Counting from the valence-band top, the study from r²SCAN's energies, in the same gap, has (+1/0) shallow, about 0.052 eV from the conduction-band bottom by a hydrogen-like model.", "At a charge of +1, it has 8 N at 2.54 to 3.18 Å and 1 Li at 3.21 Å, where Ba had 8 N at 2.78 to 3.15 Å and 1 Li at 3.29 Å. At a charge of 0, with one unpaired electron, it has 8 N at 2.55 to 3.12 Å and 1 Li at 3.23 Å, where Ba had 8 N at 2.78 to 3.15 Å and 1 Li at 3.29 Å.", "At a charge of 0 a carrier has a wide orbital, which in so small a cell gains up to 0.12 eV too much by exchange with itself, so it may be bound that much less.", "Where La has a partly filled d or f shell, its levels are less sure, since its structures and spins come from semilocal functionals, and a hybrid too can misplace such a shell. At a charge of −1 the extra electrons spread widely from each of the search's usual starting structures that settled in PBEsol, whose conduction band lies too low. So four distorted starting structures were relaxed again at a k-point where that band lies 0.49 eV higher. None gave a settled structure with those electrons localised in the gap. A DX centre isn't ruled out.", "HSE06 often makes so wide a gap too narrow, by a few tenths of an eV or, in the widest, by over 2 eV, so levels may lie further from one edge or both than is given, and one just inside the true gap may be missed."], "on_the_method": {"known_error": "Twenty donors' levels were 0.13 eV from measured ones on average, but the eight deeper than 0.1 eV were 0.3 off and the worst 1.2."}}, "run_times": {"this_property": ["Our DFT code, r²SCAN single point (16 atoms, 36 k-points): 10 s on 4 vCPUs (AMD EPYC).", "Our DFT code, HSE06 single point with band energies (16 atoms, 36 k-points, bands at 2 k-points): 1.7 min on 16 vCPUs (AMD EPYC).", "Our DFT code, r²SCAN single point with band energies (16 atoms, 80 k-points, bands at 4 k-points): 13 s on 4 vCPUs (AMD EPYC).", "Our DFT code, r²SCAN DFPT Γ-point phonons, permittivity and Born charges with their ground state (16 atoms, 60 k-points, further k-points of its own for the field's response): 42 s on 16 vCPUs (AMD EPYC).", "pydefect, finite-size charge corrections, 13 runs: 2 s each on 4 vCPUs (Intel Xeon), summing to 26 s.", "Its runs, timed or not, include those on the perfect crystal, and the semilocal search for the defect's structures."]}}